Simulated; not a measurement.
{"formula": "NaGe2N3", "space_group": "Cmc2_1", "property": "spin–orbit splittings at the band edges", "method": {"name": "r²SCAN with spin–orbit coupling", "program": "dft", "known_error": "In our tests on 11 semiconductors with no atom heavier than tellurium, r²SCAN's split-off energies were typically 5% under the measured ones (in Carrier and Wei, arXiv:cond-mat/0403409), while its gaps are usually too narrow, and its spin splittings have had only one test against measurement (Sakano et al., arXiv:1205.3005)."}, "notes": ["The bands, and so the gap, were made self-consistent with spin–orbit coupling, with no atom moved.", "Coordinates of k are in the reciprocal axes of the conventional cell.", "The remaining notes are on the crystal's structure and ground state.", "The gap in r²SCAN is typically 20 to 30% too narrow, by our tests."], "structure": {"cell": {"a": 9.873, "b": 5.778, "c": 5.124}, "sites": [["Na", "4a", 0, 0.1623, 0], ["Ge", "8b", 0.1681, 0.3434, 0.4676], ["N", "4a", 0, 0.243, 0.5371], ["N", "8b", 0.2091, 0.3679, 0.1125]], "relaxed_in": "r²SCAN", "starting_structure": "a calculated one from the Materials Project"}, "values": {"r²SCAN_gap_without_the_coupling_eV": 3.08, "r²SCAN_gap_with_the_coupling_eV": 3.07, "valence_top_at": "near k = (0.33, 0, 0.44)", "conduction_bottom_at": "Γ", "valence_spin_splitting_meV": 5, "conduction_spin_splitting_meV": 0, "conduction_spin_splitting_coefficient_α_eV_Å": "under 0.05"}, "ground_state": {"method": "r²SCAN", "program": "dft", "energy_above_hull_meV_per_atom": 0, "magnetic_order": "none"}, "notes_on_the_results": {"notes": ["Without the coupling, neither edge is a threefold level that lies clear of the other bands, so no split-off energy is given.", "Spins at the valence edge: the band's two branches lie 4.8 meV apart. The edge is a valley away from the k-points at which time reversal makes them meet, so it has no linear coefficient.", "Spins at the conduction edge: the band's two branches lie within 1 meV of each other. Near Γ they have no splitting that is linear in k, or one with a coefficient under 0.05 eV Å."]}, "run_times": {"this_property": ["r²SCAN+SOC single point with band energies (12 atoms, 72 k-points, with a search for the band edges over many further k-points): 23 s on 16 vCPUs (AMD EPYC)."]}}